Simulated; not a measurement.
{"formula": "BaRh4S8", "space_group": "C2/m", "property": "electric field gradients and quadrupole couplings", "method": {"name": "r²SCAN", "program": "dft", "known_error": "In our tests on 74 crystals, 83 quadrupole couplings of various elements lay typically 10% from the measured ones, and within 25% four times in five, though small ones can be far off."}, "notes": ["The gradients are for atoms at rest. Vzz is the tensor's principal value of largest size. A coupling is the size of eQVzz/h, for the isotope's tabulated quadrupole moment Q (Stone, IAEA, INDC(NDS)-0833, 2021). A site's number counts its element's sites in the structure's order."], "caution": "Some of these results are doubtful; see the notes after them.", "structure": {"cell": {"a": 15.266, "b": 3.617, "c": 10.993, "beta": 128.45}, "sites": [["Ba", "2a", 0, 0, 0], ["Rh", "4i", 0.1315, 0, 0.4636], ["Rh", "4i", 0.3361, 0, 0.1803], ["S", "4i", 0.0475, 0, 0.7627], ["S", "4i", 0.2963, 0, 0.9303], ["S", "4i", 0.3343, 0, 0.6518], ["S", "4i", 0.3998, 0, 0.4323]], "relaxed_in": "r²SCAN", "starting_structure": "a guess, made by putting other elements into another crystal's structure, and relaxing or resizing it with learned potentials"}, "values": {"sites": {"Ba": {"Vzz_1e21_V_per_m2": -19.5, "asymmetry": 0.91, "isotope": "137Ba", "quadrupole_coupling_size_MHz": 111, "highest_NQR_line_MHz": 62.8}, "Rh1": {"Vzz_1e21_V_per_m2": -2.94, "asymmetry": 0.27}, "Rh2": {"Vzz_1e21_V_per_m2": -2.82, "asymmetry": 0.81}, "S1": {"Vzz_1e21_V_per_m2": -11.6, "asymmetry": 0.31, "Vzz_axis": "at 75° to its shortest bond (to Rh)", "isotope": "33S", "quadrupole_coupling_size_MHz": 19.5, "highest_NQR_line_MHz": 9.91}, "S2": {"Vzz_1e21_V_per_m2": -3.6, "asymmetry": 0.68, "Vzz_axis": "along a", "isotope": "33S", "quadrupole_coupling_size_MHz": 6.04, "highest_NQR_line_MHz": 3.25}, "S3": {"Vzz_1e21_V_per_m2": -4.35, "asymmetry": 0.01, "Vzz_axis": "at 44° to its shortest bond (to Rh)", "isotope": "33S", "quadrupole_coupling_size_MHz": 7.31, "highest_NQR_line_MHz": 3.65}, "S4": {"Vzz_1e21_V_per_m2": 13.2, "asymmetry": 0.08, "Vzz_axis": "towards a neighbouring S", "isotope": "33S", "quadrupole_coupling_size_MHz": 22.2, "highest_NQR_line_MHz": 11.1}}}, "ground_state": {"method": "r²SCAN", "program": "dft", "energy_above_hull_meV_per_atom": 0, "magnetic_order": "none"}, "notes_on_the_results": {"notes": ["By Löwdin's projections, S1's p orbital along the axis of Vzz holds 1.65 electrons, and the two across it 1.39 each on average; S3's p orbital along the axis of Vzz holds 1.58 electrons, and the two across it 1.48 each on average; S4's p orbital along the axis of Vzz holds 1.22 electrons, and the two across it 1.49 each on average. These counts move charge from anions to cations, so they compare only between sites with like neighbours, and to about 0.03 electron. In our tests such counts followed large changes of a gradient, but not always those of about 10%.", "Where the asymmetry is near 1, Vzz's sign and axis say little.", "The remaining notes are on the crystal's structure and ground state.", "At its size, the gap in r²SCAN is typically 20 to 40% too narrow, by our tests, and can be under half the real one."]}, "run_times": {"this_property": ["r²SCAN single point with electric field gradients (13 atoms, 180 k-points): 17 s on 4 vCPUs (AMD EPYC).", "r²SCAN single point (13 atoms, 180 k-points): 24 s on 4 vCPUs (AMD EPYC).", "Together these used 2.7 vCPU-minutes."]}}